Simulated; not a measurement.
{"fragment": "SiF", "formula": "SiF", "face": "CsCl-type RuSi(110)", "about": "Part of a network of reactions for the thermal atomic layer deposition of RuSi on itself. The slab was cut from the crystal at rev-vdW-DF2's lattice (a = 2.931 Å), and is 6.3 Å thick, with its lowest 50% of atoms held and Ru and Si outermost. In rev-vdW-DF2 it had the lowest surface energy of 8 endings of 5 low-index faces that aren't polar, each in its smallest cell, at chemical potentials midway between those of the film's equilibria with its two neighbouring solids. In rev-vdW-DF2's tests of this slab with Cl, CO and an adatom, a finer k-mesh than the energies' moved an energy of adsorption by up to 0.03 eV (1.5%), a wider cell (where the site was the same) by 0.02 eV (1.1%), and more held layers by 0.04 eV (2.2%), where the percentages are of those energies' mean size. The film is taken to be this form of the crystal, though it may grow in another, or be amorphous.", "method": "Plane-wave PAW DFT. rev-vdW-DF2 made the structures and vibrations, from starts that learned potentials proposed, and r²SCAN+rVV10, optB88-vdW and RPBE are single points on those structures. optB88-vdW is close kin to rev-vdW-DF2, so their agreement shows little, and RPBE has no dispersion, so it binds large fragments too weakly. A star marks what is adsorbed. Each fragment is alone in its cell on a clean face, where a film that grows is crowded and rough. Energies are electronic, with no zero-point energy unless they say so. The slab is Ru32Si32, with its lowest 32 atoms held, in a cell of 0.97 nm² by 22.5 Å, with a dipole correction. Its k-mesh is 2×2 shifted for structures and 3×3 for energies, which are extrapolated from a Gaussian smearing of 0.2 eV. Each energy had a search for lower electronic states. rev-vdW-DF2's also tested for a magnet, and the other methods have spin only where it found one. Free molecules and solids were relaxed in rev-vdW-DF2 too, in cells and meshes of their own, and each method has one cutoff for them and the slab. Atoms count as bonded within 1.22 times the sum of their covalent radii plus 0.1 Å, and hollows of different stacking aren't told apart. Wavenumbers are with the slab held still, so by the reduced mass the stretch of a bond to one of its atoms is too low, by up to about half where that atom is much the lighter.", "search": "The learned potential PET-MAD relaxed 40 starts, which were made by docking it at random sites. It then tried 16 changes to the lowest. Another learned potential relaxed 48 more starts. DFT relaxed 2 of the proposed structures.", "known_errors": ["Against 9 binding energies of H, O and small molecules on Ru, Rh and Ir, derived from measurements, the mean absolute error was 0.33 eV (29% of the mean size) in rev-vdW-DF2, 0.49 (43%) in r²SCAN+rVV10, 0.33 (29%) in optB88-vdW and 0.29 (25%) in RPBE. In rev-vdW-DF2, all of them were too strong. RPBE's error is mostly that of NH₃ and two alkanes, which it binds too weakly or not at all. In rev-vdW-DF2, 7 differences between them of over 0.2 eV (0.61 on average) were 25% off, and 100% had the right sign. So rev-vdW-DF2 missed our pass mark (0.2 eV and 25%, with differences under 50% off and 85% right in sign). Trends between faces are barely tested. No measured case had a halogen, a precursor or a large ligand, or was on Mo or a compound.", "A random 75 early fragments were searched again, about three times as hard and from another seed. In rev-vdW-DF2 that found a state over 0.1 eV lower (3% of a mean formation energy) in 6 of them, by at most 0.8 eV. The larger ones among them had had about 50 to 65 starts on PET-MAD, where later ones have 112."], "formation_energy_eV": {"reaction": "HF(g) + SiH4(g) → SiF* + 2.5 H2(g)", "rev-vdW-DF2": -1.82, "r²SCAN+rVV10": -1.87, "optB88-vdW": -1.73, "RPBE": -1.34, "range": "0.53 eV, 31% of their mean size (0.14 eV without RPBE)", "signs": "agree"}, "in_rev-vdW-DF2": {"bonded": "Si to 2 Ru and 2 Si", "bonds_to_the_slab_Å": {"Si2–Ru(s)": [2.29, 2.29], "Si2–Si(s)": [2.8, 2.8]}, "own_bonds_Å": {"F1–Si2": 1.6}, "bader_charge_e": 0.46, "bader_charges_e": {"F1": -0.85, "Si2": 1.32}, "work_function_eV": {"clean": 5.14, "with_it": 5.23}, "d_band_centre_of_the_bonded_atoms_when_clean_eV": -1.33, "largest_move_of_a_slab_atom_Å": 0.12, "wavenumbers_cm-1": "33 108 162 276 276 878", "poses_and_their_eV_above_it_on_the_structures_mesh": [["Si to 2 Ru and 2 Si", 0.0], ["Si to 2 Ru and 2 Si", 0.5]], "structure_Å": "F1 0.00 0.00 3.30; Si2 0.00 0.00 1.70; Si(s) -1.77 1.25 -0.06; Si(s) 1.77 -1.25 -0.06; Ru(s) -0.84 -1.19 -0.06; Ru(s) 0.85 1.19 -0.06"}, "run_times": ["a search for a fragment's poses with the learned potential PET-MAD (66 atoms): 77 s on 16 vCPUs (AMD EPYC).", "relaxations with a learned potential, and not DFT (66 atoms): 6 s on one shared H100.", "rev-vdW-DF2 relaxation of a slab, 3 runs (64 to 66 atoms): 22 to 39 s each on 16 vCPUs (AMD EPYC).", "rev-vdW-DF2 single point on a slab, with a search for lower electronic states, 3 runs (64 to 66 atoms): 13 to 134 s each on 16 vCPUs (AMD EPYC).", "r²SCAN+rVV10 single point on a slab, with a search for lower electronic states, 2 runs (64 to 66 atoms): 57 to 84 s each on 16 vCPUs (AMD EPYC).", "optB88-vdW single point on a slab, with a search for lower electronic states, 2 runs (64 to 66 atoms): 25 to 80 s each on 16 vCPUs (AMD EPYC, Intel Xeon).", "RPBE single point on a slab, with a search for lower electronic states, 2 runs (64 to 66 atoms): 15 to 31 s each on 16 vCPUs (AMD EPYC, Intel Xeon).", "rev-vdW-DF2 force constants of an adsorbate by finite differences in the DFT code (66 atoms): 85 s on 16 vCPUs (AMD EPYC)."]}